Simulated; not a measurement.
{"formula": "Cs2RbMgCl5", "space_group": "Immm", "property": "electric field gradients and quadrupole couplings", "method": {"name": "r²SCAN+rVV10", "program": "dft", "known_error": "In our tests on 74 crystals, 83 quadrupole couplings of various elements lay typically 10% from the measured ones, and within 25% four times in five, though small ones can be far off."}, "notes": ["The gradients are for atoms at rest. Vzz is the tensor's principal value of largest size. A coupling is the size of eQVzz/h, for the isotope's tabulated quadrupole moment Q (Stone, IAEA, INDC(NDS)-0833, 2021). A site's number counts its element's sites in the structure's order.", "The remaining notes are on the crystal's structure and ground state.", "The gap of a halide in r²SCAN+rVV10 is typically 25 to 35% too narrow, by our tests."], "values": {"sites": {"Cs": {"Vzz_1e21_V_per_m2": -8.26, "asymmetry": 0.12, "isotope": "133Cs", "quadrupole_coupling_size_MHz": 0.685, "highest_NQR_line_MHz": 0.147}, "Rb": {"Vzz_1e21_V_per_m2": 3.06, "asymmetry": 0.48, "isotope": "87Rb", "quadrupole_coupling_size_MHz": 9.87, "highest_NQR_line_MHz": 5.12}, "Mg": {"Vzz_1e21_V_per_m2": 0.067, "asymmetry": 0.33, "isotope": "25Mg", "quadrupole_coupling_size_MHz": 0.324, "highest_NQR_line_MHz": 0.095}, "Cl1": {"Vzz_1e21_V_per_m2": 7.57, "asymmetry": 0.05, "Vzz_axis": "along a (towards a neighbouring Mg)", "isotope": "35Cl", "quadrupole_coupling_size_MHz": 15.0, "highest_NQR_line_MHz": 7.48}, "Cl2": {"Vzz_1e21_V_per_m2": 3.73, "asymmetry": 0.26, "Vzz_axis": "towards a neighbouring Mg", "isotope": "35Cl", "quadrupole_coupling_size_MHz": 7.37, "highest_NQR_line_MHz": 3.73}}}, "structure": {"cell": {"a": 4.927, "b": 7.357, "c": 16.014}, "sites": [["Cs", "4i", 0, 0, 0.2891], ["Rb", "2b", 0, 0.5, 0.5], ["Mg", "2d", 0.5, 0, 0.5], ["Cl", "2c", 0.5, 0.5, 0], ["Cl", "8l", 0, 0.255, 0.1109]], "relaxed_in": "r²SCAN+rVV10", "starting_structure": "a calculated one from the Alexandria database"}, "ground_state": {"method": "r²SCAN+rVV10", "program": "dft", "energy_above_hull_meV_per_atom": 40, "magnetic_order": "none"}, "notes_on_the_results": {"notes": ["By Löwdin's projections, Cl1's p orbital along the axis of Vzz holds 1.87 electrons, and the two across it 1.91 each on average; Cl2's p orbital along the axis of Vzz holds 1.85 electrons, and the two across it 1.89 each on average. These counts move charge from anions to cations, so they compare only between sites with like neighbours, and to about 0.03 electron. In our tests an imbalance of under 0.2 electron followed the gradient poorly."]}, "run_times": {"this_property": ["r²SCAN+rVV10 single point with electric field gradients (9 atoms, 135 k-points): 27 s on 4 vCPUs (Intel Xeon).", "r²SCAN+rVV10 single point (9 atoms, 135 k-points): 24 s on 4 vCPUs (Intel Xeon).", "Together these used 3.4 vCPU-minutes."]}}